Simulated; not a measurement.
{"material": "Ni(111) on In₂O₃(0001) (corundum structure)", "family": "metal films on oxides and halides", "design": {"metal": "Ni(111)", "substrate": "rh-In2O3(0001)"}, "interface": "Ni(111) on In₂O₃(0001) (corundum structure)", "metal_structure": "fcc", "model": "A clean film on a clean face, at 0 K. It is strained to a common cell with at least six of its atoms to a layer, and never to a smaller one or a multiple of that, even where the two lattices match, so it usually meets the face at many different sites. The work of adhesion is the work to part them, or twice the metal's surface energy if that is less. The contact angle follows from it by the Young–Dupré equation.", "method": "r²SCAN+rVV10 with PAW at 450 eV, in the DFT code. The learned potential PET-MAD searched for the face's reconstruction and the film's placing, and DFT relaxed the lowest that it found, with the ceramic's lower half held and the film's outer layers rigid. There is no dipole correction. Each material's crystal and surface energy, and an insulator's band edges, were calculated once beforehand, and aren't among this design's timed runs.", "check_against_measurements": {"summary": "The work of adhesion was compared with published wetting, mostly read at second hand (Harding 1970, Ogino 1973, Li 1992, Gladkikh 2015, and others). Nearly all is of liquid drops, whose works were divided by 0.78, the median ratio of the liquids' measured tensions to the calculated surface energies. On 46 pairs, changes were 0.73 J/m² off, against 0.84 for predicting none, but changes of substrate alone were no better than predicting none, and Fe, Co and Ni on silica came out about 1 J/m² too low. So the least change is supported only for a change of metal. A single contact angle, fitted to all pairs, does better, at 0.60. Pairs that reacted in the laboratory were left out, though some are allowed here, such as Ti on MgO. The angle was not scored, and the height and the barrier are unchecked. Three pairs that were found later, on Y₂O₃ and BaTiO₃, were missed by 0.4 to 0.6 J/m², and leave those figures nearly as they are. Only 16 of the listed crystals were compared, so the rest are unchecked, as are films of Sb, Bi and compounds.", "properties": {"work of adhesion": {"bar": "missed, with an error in a change of 0.73 J/m² where at most 0.45 was allowed, and 73% of signs right where 80% were needed", "least_change_taken_as_resolved": "0.8 J/m²"}}, "failed": {"a work of adhesion's change between two substrates": "an error in a change of 0.68 J/m², against a bar of 0.45 and 0.60 for predicting no change"}}, "warnings": ["A barrier below about 1 eV may be no barrier at all, since r²SCAN's Fermi level stops near its own conduction edge, which lies up to 0.8 eV below HSE06's.", "The pair was screened for reactions by a potential with no spin, which can miss this metal's."], "caution": "Some of these results are doubtful; see the notes after them.", "work_of_adhesion_J_per_m2": 1.5, "work_to_part_J_per_m2": 1.5, "work_to_part_before_sides_relax_J_per_m2": 2.25, "work_to_part_by_PET_MAD_J_per_m2": 1.18, "given_back_as_sides_relax_J_per_m2": {"film": 0.45, "ceramic": 0.31}, "contact_angle_degrees": 113, "metal_surface_energy_J_per_m2": 2.47, "ceramic_surface_energy_mean_of_both_faces_J_per_m2": 1.58, "first_layer_above_highest_ceramic_atom_angstrom": 2.0, "first_layer_to_nearest_ceramic_atom": {"Ni–In": {"least_angstrom": 2.47, "mean_angstrom": 2.89, "film_atoms": 16, "film_atoms_near_the_least": 9, "near_means_within_angstrom": 0.35}, "Ni–O": {"least_angstrom": 2.04, "mean_angstrom": 2.76, "film_atoms": 16, "film_atoms_near_the_least": 5, "near_means_within_angstrom": 0.35}}, "in_the_top_angstrom_of_a_cell_of_the_bare_face": "1 In and 3 O", "area_angstrom2": 78.5, "film_principal_strains": [-0.0288, -0.0288], "angle_as_laid_between_film_shortest_in_plane_bond_and_face_shortest_repeat_degrees": 30.0, "k_mesh": [3, 3, 1], "electron_barrier_with_HSE06_edges_eV": -0.1, "ceramic_HSE06_gap_on_its_mesh_eV": 2.8, "barrier_range_over_the_middle_atoms_eV": 0.39, "barrier_definition": "The bulk's HSE06 conduction edge, lined up on the electrostatic potential at the slab's middle atoms, less the slab's r²SCAN+rVV10 Fermi level. The range is the span of those atoms' line-ups. That span is between single sites of a thin, relaxed slab, and isn't the mean's error. In 173 test designs the innermost atoms alone moved the mean by at most about 0.25 eV.", "bulk_HSE06_and_r2SCAN_edges_seconds_on_16_CPUs": 55, "structure_relaxed_by_PET_MAD": {"cell_angstrom": [[8.246, 4.761, 0.0], [-0.0, 9.522, 0.0], [0.0, 0.0, 27.192]], "elements": ["In", "In", "In", "O", "O", "O", "O", "O", "O", "O", "O", "O", "In", "In", "In", "In", "In", "In", "O", "O", "O", "O", "O", "O", "O", "O", "O", "In", "In", "In", "In", "In", "In", "O", "O", "O", "O", "O", "O", "O", "O", "O", "In", "In", "In", "In", "In", "In", "O", "O", "O", "O", "O", "O", "O", "O", "O", "In", "In", "In", "Ni", "Ni", "Ni", "Ni", "Ni", "Ni", "Ni", "Ni", "Ni", "Ni", "Ni", "Ni", "Ni", "Ni", "Ni", "Ni", "Ni", "Ni", "Ni", "Ni", "Ni", "Ni", "Ni", "Ni", "Ni", "Ni", "Ni", "Ni", "Ni", "Ni", "Ni", "Ni", "Ni", "Ni", "Ni", "Ni", "Ni", "Ni", "Ni", "Ni", "Ni", "Ni", "Ni", "Ni", "Ni", "Ni", "Ni", "Ni", "Ni", "Ni", "Ni", "Ni", "Ni", "Ni", "Ni", "Ni", "Ni", "Ni", "Ni", "Ni", "Ni", "Ni", "Ni", "Ni"], "positions_angstrom": [[2.747, 1.589, 5.5], [5.496, 6.35, 5.5], [8.244, 11.11, 5.5], [6.266, 11.215, 5.641], [0.769, 1.693, 5.641], [3.518, 6.454, 5.641], [6.395, 4.583, 5.643], [0.897, 4.583, 5.643], [3.646, 9.344, 5.643], [3.828, 3.248, 5.644], [6.577, 8.009, 5.644], [1.08, 8.009, 5.644], [8.245, 4.762, 6.588], [2.748, 4.762, 6.588], [5.497, 9.523, 6.588], [5.497, 3.174, 7.047], [-0.0, 3.174, 7.047], [2.749, 7.935, 7.047], [4.664, 10.962, 8.082], [7.412, 6.201, 8.082], [1.915, 6.201, 8.082], [1.918, 3.316, 8.079], [4.667, 8.077, 8.079], [7.415, 12.838, 8.079], [4.413, 4.764, 8.082], [7.161, 9.524, 8.082], [1.664, 9.524, 8.082], [2.749, 1.587, 8.978], [5.497, 6.348, 8.978], [-0.0, 6.348, 8.978], [-0.001, -0.006, 9.623], [2.736, 4.775, 9.621], [5.508, 9.51, 9.605], [3.618, 9.677, 10.555], [6.315, 4.922, 10.544], [0.808, 4.851, 10.571], [3.561, 3.069, 10.57], [6.334, 7.786, 10.6], [0.828, 7.768, 10.497], [1.08, 1.603, 10.555], [3.873, 6.346, 10.577], [6.578, 11.068, 10.558], [5.512, 12.714, 11.518], [-0.012, 3.14, 11.592], [2.755, 7.932, 11.478], [2.711, 11.148, 12.014], [5.551, 6.343, 12.04], [-0.008, 6.284, 12.007], [4.78, 4.744, 13.174], [7.416, 9.348, 13.101], [2.125, 9.383, 12.918], [4.533, 11.464, 12.953], [7.447, 6.347, 13.022], [1.86, 6.558, 12.858], [7.158, 12.57, 12.887], [1.623, 3.104, 13.125], [4.566, 7.813, 13.191], [0.19, 9.245, 13.531], [2.716, 4.868, 13.551], [5.372, 9.713, 13.396], [7.207, 13.646, 15.762], [7.267, 11.215, 15.667], [7.349, 8.894, 15.054], [7.247, 16.016, 14.944], [5.204, 12.339, 15.663], [5.236, 9.933, 15.849], [5.08, 7.593, 15.084], [5.162, 14.659, 15.046], [3.156, 11.176, 15.701], [3.096, 8.831, 15.635], [3.148, 6.418, 15.722], [3.163, 13.526, 15.844], [9.282, 14.868, 15.78], [9.31, 12.397, 15.684], [9.33, 9.984, 15.717], [9.422, 17.153, 15.019], [7.905, 14.835, 17.718], [7.948, 12.391, 17.69], [7.925, 9.956, 17.64], [8.004, 17.134, 17.054], [5.861, 13.594, 17.671], [5.907, 11.178, 17.714], [5.965, 8.687, 17.657], [5.89, 15.907, 17.028], [3.845, 12.36, 17.73], [3.83, 9.976, 17.715], [3.886, 7.626, 17.628], [3.867, 14.789, 17.701], [10.007, 15.99, 17.692], [10.009, 13.58, 17.687], [10.017, 11.188, 17.697], [9.982, 18.317, 17.706], [8.643, 15.947, 19.691], [8.643, 13.567, 19.691], [8.643, 11.186, 19.691], [8.643, 8.806, 19.691], [6.582, 14.757, 19.691], [6.582, 12.376, 19.691], [6.582, 9.996, 19.691], [6.582, 7.616, 19.691], [4.52, 13.567, 19.691], [4.52, 11.186, 19.691], [4.52, 8.806, 19.691], [4.52, 6.425, 19.691], [2.459, 12.376, 19.691], [2.459, 9.996, 19.691], [2.459, 7.616, 19.691], [2.459, 5.235, 19.691], [7.269, 13.567, 21.692], [7.269, 11.186, 21.692], [7.269, 8.806, 21.692], [7.269, 15.947, 21.692], [5.207, 12.376, 21.692], [5.207, 9.996, 21.692], [5.207, 7.616, 21.692], [5.207, 14.757, 21.692], [3.146, 11.186, 21.692], [3.146, 8.806, 21.692], [3.146, 6.425, 21.692], [3.146, 13.567, 21.692], [9.33, 14.757, 21.692], [9.33, 12.376, 21.692], [9.33, 9.996, 21.692], [9.33, 17.137, 21.692]]}, "structure_relaxed_by_DFT": {"cell_angstrom": [[8.246, 4.761, 0.0], [-0.0, 9.522, 0.0], [0.0, 0.0, 27.192]], "elements": ["In", "In", "In", "O", "O", "O", "O", "O", "O", "O", "O", "O", "In", "In", "In", "In", "In", "In", "O", "O", "O", "O", "O", "O", "O", "O", "O", "In", "In", "In", "In", "In", "In", "O", "O", "O", "O", "O", "O", "O", "O", "O", "In", "In", "In", "In", "In", "In", "O", "O", "O", "O", "O", "O", "O", "O", "O", "In", "In", "In", "Ni", "Ni", "Ni", "Ni", "Ni", "Ni", "Ni", "Ni", "Ni", "Ni", "Ni", "Ni", "Ni", "Ni", "Ni", "Ni", "Ni", "Ni", "Ni", "Ni", "Ni", "Ni", "Ni", "Ni", "Ni", "Ni", "Ni", "Ni", "Ni", "Ni", "Ni", "Ni", "Ni", "Ni", "Ni", "Ni", "Ni", "Ni", "Ni", "Ni", "Ni", "Ni", "Ni", "Ni", "Ni", "Ni", "Ni", "Ni", "Ni", "Ni", "Ni", "Ni", "Ni", "Ni", "Ni", "Ni", "Ni", "Ni", "Ni", "Ni", "Ni", "Ni", "Ni", "Ni"], "positions_angstrom": [[2.747, 1.589, 5.5], [5.496, 6.35, 5.5], [8.244, 11.11, 5.5], [6.266, 11.215, 5.641], [0.769, 1.693, 5.641], [3.518, 6.454, 5.641], [6.395, 4.583, 5.643], [0.897, 4.583, 5.643], [3.646, 9.344, 5.643], [3.828, 3.248, 5.644], [6.577, 8.009, 5.644], [1.08, 8.009, 5.644], [8.245, 4.762, 6.588], [2.748, 4.762, 6.588], [5.497, 9.523, 6.588], [5.497, 3.174, 7.047], [-0.0, 3.174, 7.047], [2.749, 7.935, 7.047], [4.664, 10.962, 8.082], [7.412, 6.201, 8.082], [1.915, 6.201, 8.082], [1.918, 3.316, 8.079], [4.667, 8.077, 8.079], [7.415, 12.838, 8.079], [4.413, 4.764, 8.082], [7.161, 9.524, 8.082], [1.664, 9.524, 8.082], [2.749, 1.587, 8.978], [5.497, 6.348, 8.978], [0.0, 6.348, 8.978], [0.005, -0.013, 9.628], [2.737, 4.774, 9.627], [5.511, 9.514, 9.609], [3.624, 9.67, 10.552], [6.326, 4.921, 10.527], [0.806, 4.852, 10.534], [3.567, 3.06, 10.548], [6.335, 7.787, 10.572], [0.843, 7.769, 10.49], [1.085, 1.589, 10.538], [3.872, 6.342, 10.55], [6.573, 11.08, 10.54], [5.507, 12.726, 11.524], [-0.012, 3.137, 11.576], [2.776, 7.92, 11.5], [2.721, 11.14, 12.006], [5.552, 6.348, 12.03], [-0.004, 6.279, 11.992], [4.792, 4.724, 13.101], [7.433, 9.345, 13.048], [2.116, 9.379, 12.913], [4.543, 11.453, 12.956], [7.424, 6.391, 13.024], [1.866, 6.532, 12.831], [7.165, 12.565, 12.865], [1.616, 3.099, 13.052], [4.523, 7.8, 13.144], [0.149, 9.306, 13.468], [2.741, 4.826, 13.481], [5.395, 9.667, 13.321], [7.205, 13.62, 15.707], [7.243, 11.22, 15.606], [7.293, 8.88, 15.126], [7.228, 16.0, 15.052], [5.175, 12.329, 15.536], [5.192, 9.959, 15.768], [5.094, 7.613, 15.17], [5.144, 14.673, 15.102], [3.133, 11.174, 15.648], [3.068, 8.833, 15.531], [3.127, 6.41, 15.661], [3.135, 13.526, 15.785], [9.267, 14.842, 15.731], [9.297, 12.38, 15.632], [9.313, 9.976, 15.664], [9.397, 17.15, 15.023], [7.911, 14.782, 17.66], [7.935, 12.369, 17.637], [7.927, 9.954, 17.576], [7.964, 17.107, 17.18], [5.852, 13.567, 17.586], [5.887, 11.171, 17.641], [5.922, 8.726, 17.574], [5.888, 15.916, 17.222], [3.825, 12.355, 17.661], [3.815, 9.968, 17.65], [3.847, 7.605, 17.558], [3.843, 14.769, 17.636], [9.998, 15.964, 17.627], [10.001, 13.56, 17.622], [10.001, 11.175, 17.647], [9.97, 18.304, 17.646], [8.63, 15.931, 19.635], [8.63, 13.551, 19.635], [8.63, 11.17, 19.635], [8.63, 8.79, 19.635], [6.568, 14.741, 19.635], [6.568, 12.36, 19.635], [6.568, 9.98, 19.635], [6.568, 7.6, 19.635], [4.507, 13.551, 19.635], [4.507, 11.17, 19.635], [4.507, 8.79, 19.635], [4.507, 6.41, 19.635], [2.446, 12.36, 19.635], [2.446, 9.98, 19.635], [2.446, 7.6, 19.635], [2.446, 5.219, 19.635], [7.256, 13.551, 21.636], [7.256, 11.17, 21.636], [7.256, 8.79, 21.636], [7.256, 15.931, 21.636], [5.194, 12.36, 21.636], [5.194, 9.98, 21.636], [5.194, 7.6, 21.636], [5.194, 14.741, 21.636], [3.133, 11.17, 21.636], [3.133, 8.79, 21.636], [3.133, 6.41, 21.636], [3.133, 13.551, 21.636], [9.317, 14.741, 21.636], [9.317, 12.36, 21.636], [9.317, 9.98, 21.636], [9.317, 17.121, 21.636]]}, "notes_on_the_results": {"known_limit": "The work to part is the strained film's, while the metal's surface energy is the unstrained one. The contact angle, the cap on the work of adhesion and any interface energy therefore mix the two, and may be biased where the strain changes the film's area by over 5%, as it does in this cell. The size of that bias wasn't calculated. The size of a negative barrier is unsure. Such a value says only that this method finds no barrier, with r²SCAN+rVV10's Fermi level above even HSE06's bulk conduction edge. Electrons can then enter the ceramic and bend its bands over 1 to 3 nm, so the value depends on the depth at which it's read, which here is the middle of a thin slab. On TiO₂ and titanates, and less so on NaTaO₃ and WO₃, a negative value may come more from the line-up than from bending, as it depends on which atoms place the edge. Which atoms place the edge correctly wasn't established.", "warnings": ["The ceramic's top, from which the height is taken, is at its highest In, and 0.40 Å above the bare face's. Of the atoms in its outer 1 Å, 3 of 3 In have risen by 0.26 to 0.41 Å, 2 of 9 O have risen by 0.14 to 0.19 Å and 1 of 9 O has sunk by 0.13 Å. The rest have kept their heights within 0.1 Å."]}, "run_times": ["search of a film's placings with PET-MAD (124 atoms): 80 s on 16 vCPUs (Intel Xeon).", "r²SCAN+rVV10 relaxation of a slab (124 atoms): 2,161 s on 60 vCPUs (Intel Xeon).", "r²SCAN+rVV10 relaxation of a slab, 4 runs (60 to 64 atoms): 52 to 1,512 s each on 16 vCPUs (AMD EPYC).", "r²SCAN+rVV10 levels of a slab (124 atoms): 186 s on 60 vCPUs (Intel Xeon)."]}